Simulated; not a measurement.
{"formula": "PdPtCu2", "space_group": "R3m", "property": "optical response and colour of a metal", "method": {"name": "r²SCAN", "program": "dft", "known_error": "In our tests on 21 metals, its reflectance near 633 nm missed the measured one by 4 percentage points in the median, but by 19 to 28 in copper, TiN and AuAl₂, and in an earlier test by 38 in VN."}, "notes": ["The spectrum is that of independent particles, without local fields or spin–orbit coupling. The free electrons' damping isn't calculated, but taken as 0.1 eV. The transitions between bands are smeared by 0.1 eV, and their lifetimes, which would smooth peaks and dips, are left out.", "A reflectance is a flat surface's at normal incidence, and the colour is that of its mirror reflection in daylight. They and ε are means over polarisations. The film is free-standing and has that mean ε, and the sunlight is AM1.5G. The sphere is far smaller than the wavelength, and a value for a range is a mean over photon energy.", "r²SCAN puts the filled d bands of Cu too high, so any transitions from them begin too low, in a true metal by some tenths of an eV.", "The lowest plasmon is taken as the first energy at which ε₁ rises through zero with an ε₂ under 2, or under 5 if that zero is sharp."], "caution": "The crystal's structure or ground state is in some doubt; see the notes after the results.", "values": {"unscreened_plasma_energy_of_free_electrons_eV": 6.63, "least_unscreened_plasma_energy_over_polarisations_eV": 5.08, "polarisation_of_plasmon_and_onset": "across c", "lowest_plasmon_eV": null, "interband_onset_eV": null, "reflectance_percent": {"450 nm": 59, "550 nm": 62, "633 nm": 66, "650 nm": 66}, "permittivity_at_633_nm": {"ε1": -11, "ε2": 18}, "interband_ε2": {"0.5 eV": 45, "0.75 eV": 40, "1 eV": 35, "1.25 eV": 27, "1.5 eV": 23, "2 eV": 17, "3 eV": 11, "5 eV": 5.2}, "plasmonic_quality_−ε1/ε2_at_633_nm": 0.58, "colour_CIELAB": {"L*": 83, "a*": 1, "b*": 3, "C*": 3}, "sunlight_absorbed_by_an_opaque_piece_percent": 30, "daylight_through_a_10_nm_film_percent": 25, "width_of_hyperbolic_range_eV": 0.0, "absorption_of_a_small_sphere_in_water_um2_per_um3": {"400 to 700 nm": 18, "700 to 1350 nm": 4.0}, "mean_interband_ε2_from_800_to_2500_nm": 33}, "structure": {"cell": {"a": 2.707, "c": 25.546}, "sites": [["Pd", "3a", 0, 0, 0], ["Pt", "3a", 0, 0, 0.167], ["Cu", "3a", 0, 0, 0.416], ["Cu", "3a", 0, 0, 0.5844]], "relaxed_in": "r²SCAN", "starting_structure": "a calculated one from the Alexandria database"}, "ground_state": {"method": "r²SCAN", "program": "dft", "energy_above_hull_meV_per_atom": 31, "magnetic_order": "none"}, "notes_on_the_results": {"notes": ["The free electrons' plasma energy is 6.63 eV (7.3 across c and 5.1 along c). The plasmon is given for light polarised across c, where the crystal conducts best. That polarisation's ε₁ first rises through zero at 7.61 eV, but with an ε₂ of 3.4 that is too damped to count as a plasmon. With such a loss a zero counts only if its width is under a fifth of its energy, and this one's width is 7.56 eV. That polarisation has no plasmon up to 24 eV.", "For light polarised across c, the ε₂ of the transitions between bands is already over 1 at 0.3 eV, the lowest energy that is looked at, so no onset is given.", "The absorption of a small sphere of it in water has no strong, clear peak between 0.5 and 5 eV, but rises to 92 μm² per μm³ by 5 eV. The sphere's plasmon needs ε₁ near −3.5 and a small ε₂.", "From 7.04 eV to 7.61 eV, ε₁ is negative for one polarisation and positive for another. But to count as hyperbolic it has to be larger in size than ε₂ in both, and no such range is 0.05 eV wide. Within that stretch it comes nearest at 7.23 eV, where ε is −0.15 + 3.6i across c and 0.13 + 3.1i along c.", "The remaining notes are on the crystal's structure and ground state.", "Another structure of this formula, one from Alexandria in space group Cmmm, lies 20 meV per atom below the crystal."]}, "run_times": {"this_property": ["r²SCAN single point with independent-particle optics (4 atoms, 1,024 k-points, 68 bands, k·p interpolation between the k-points): 72 s on 4 vCPUs (Intel Xeon)."]}}